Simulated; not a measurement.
{"material": "amorphous B₃₆N₂₇H₂₁Si₁₆ at 2.786 g/cm³", "family": "covalent amorphous films", "design": {"base": "B", "second": "N", "second_percent": 27, "third": "Si", "third_percent": 16, "fourth": "H", "fourth_percent": 21, "packing": 105}, "nominal_atomic_percent": {"B": 36.0, "H": 21.0, "N": 27.0, "Si": 16.0}, "method": "One cell of this glass, which learned potentials quenched from the melt and DFT then relaxed. One cell's values scatter about the glass's. Springs hindered gas molecules from forming while it was hot, and where there is Si they also hinder any O from bonding to C or H. The density is an input. So fast a quench leaves far more dangling bonds than a real film has, and the composition may really crystallise or unmix. VASP then calculated the cells in r²SCAN+rVV10 at one k-point, without spin. A cell counts as relaxed if no force is over 0.15 eV/Å. A learned potential proposes how the ions follow a strain or a field, and directions in which it slides are pinned. That can leave one cell's modulus a fifth too high. The moduli are Voigt's averages, an upper bound. Neighbours are counted within 0.4 Å of the sum of their covalent radii but not across four-membered rings, and their means are over the atoms other than hydrogen. The mean bond length averages each kind of bond's median, and leaves out bonds to hydrogen. The formation energy is from the elements' crystals and molecules, whose runs had their own cutoff and k-meshes, with no correction. The electrons' responses are plain r²SCAN's. The spectrum is of independent electrons on a finer mesh, with the empty bands raised by HSE06's shift. The index is at 633 nm, from ε∞ in a finite field, with that spectrum's dispersion. A defect's absorption can pull a cell's index below √ε∞.", "check_against_measurements": {"summary": "Against measurements on deposited films, at their measured densities, this method's mean error, and its root-mean-square error in a change, were: Young's modulus 15% high and 31% (9 cases, and 4 with no value); index 31% high and 76% (10 cases, and 7 with no value); dielectric constant κ 4% low and 23% (13 cases, and 1 with no value). Over amorphous materials of all sorts, they were 1% high and 2% for 50 bond lengths, and 1% high and 13% for 53 coordination numbers. The index did no better than predicting no change. No formation energy or thermal conductivity was compared.", "properties": {"Young's modulus": {"bar": "missed, with an error in a change of 31%, against a bar of 22% and 143% for predicting no change", "least_change_taken_as_resolved": "37%"}, "dielectric constant κ": {"bar": "missed, with an error in a change of 23%, against a bar of 15% and 40% for predicting no change", "least_change_taken_as_resolved": "27%"}, "mean bond length": {"bar": "missed, with an error in a change of 2.7% among films, against a bar of 2% and 22% for predicting no change", "least_change_taken_as_resolved": "4%"}, "mean coordination number": {"bar": "missed, with an error in a change of 13% (15% among films), against a bar of 10% and 69% for predicting no change", "least_change_taken_as_resolved": "17%"}}, "failed": {"refractive index": "an error in a change of 76%, against a bar of 3.5% and 18% for predicting no change"}}, "atoms_in_the_cell": {"B": 41, "H": 24, "N": 31, "Si": 18}, "density_g_per_cm3": 2.786, "youngs_modulus_gpa": 278.721, "mean_coordination": 4.211, "mean_bond_length_angstrom": 1.741, "formation_energy_ev_per_atom": -0.282, "pressure_gpa": 12.512, "bulk_modulus_gpa": 198.624, "shear_modulus_gpa": 110.069, "failures": [], "structure_from_the_learned_potential": {"cubic_cell_side_angstrom": 9.431, "positions_angstrom": {"B": [[1.6, 0.252, 4.229], [4.513, 6.322, 6.657], [3.015, 3.78, 7.136], [6.943, 4.901, 3.938], [2.097, 9.186, 0.417], [0.343, 6.284, 4.28], [0.559, 8.225, 4.981], [1.308, 7.936, 1.28], [4.516, 9.342, 0.547], [1.535, 3.091, 4.591], [0.991, 4.327, 5.705], [4.628, 7.923, 3.281], [0.889, 7.676, 7.503], [4.188, 0.977, 4.91], [1.607, 1.843, 8.8], [5.719, 1.391, 4.205], [5.684, 9.346, 5.001], [7.591, 1.443, 7.977], [3.569, 7.682, 8.44], [3.587, 5.309, 9.057], [6.063, 6.391, 2.13], [8.107, 9.428, 9.261], [5.268, 4.19, 0.877], [3.627, 6.739, 1.559], [8.373, 2.172, 4.989], [6.663, 1.238, 2.754], [0.612, 1.649, 4.523], [1.791, 3.812, 0.049], [7.701, 2.619, 2.423], [0.122, 8.886, 6.735], [4.321, 4.907, 7.524], [2.81, 0.09, 5.48], [0.469, 6.02, 9.414], [8.03, 9.269, 7.375], [8.622, 5.66, 2.172], [1.686, 5.75, 7.693], [7.556, 3.428, 3.934], [6.684, 2.538, 5.162], [5.577, 6.434, 0.057], [1.06, 0.309, 5.69], [0.363, 2.666, 5.825]], "H": [[9.267, 0.112, 0.135], [7.933, 3.235, 1.441], [3.254, 1.697, 2.892], [1.328, 0.983, 8.029], [7.898, 7.967, 1.821], [0.66, 7.198, 0.406], [9.345, 2.751, 0.394], [1.887, 9.395, 3.13], [5.529, 8.844, 0.13], [6.617, 0.258, 2.068], [4.916, 0.352, 2.537], [1.157, 1.307, 1.4], [0.9, 2.055, 6.767], [6.261, 3.392, 5.943], [6.211, 5.279, 4.791], [5.532, 4.546, 7.367], [2.197, 7.105, 2.939], [8.589, 4.675, 4.855], [7.649, 8.382, 0.152], [2.595, 5.289, 3.478], [3.981, 4.464, 0.463], [3.415, 9.269, 2.37], [3.62, 8.098, 3.879], [6.254, 7.496, 1.652]], "N": [[6.006, 5.425, 1.03], [1.486, 7.064, 4.781], [4.611, 6.451, 2.699], [9.287, 5.289, 5.377], [4.411, 3.91, 4.454], [4.019, 6.461, 5.37], [8.73, 5.438, 0.741], [6.247, 3.535, 9.355], [6.648, 6.583, 8.604], [0.205, 6.382, 7.897], [2.341, 7.193, 7.496], [0.525, 2.969, 9.031], [4.1, 6.689, 0.127], [1.96, 1.183, 0.784], [7.283, 1.2, 9.372], [4.75, 7.797, 7.333], [2.369, 7.134, 1.937], [0.343, 5.496, 2.979], [5.819, 8.135, 4.156], [4.372, 9.019, 2.126], [8.887, 7.666, 4.102], [2.111, 3.58, 1.505], [1.868, 4.684, 6.745], [2.751, 2.836, 8.427], [3.3, 8.92, 9.145], [7.881, 4.389, 7.638], [7.229, 6.805, 6.094], [4.591, 1.438, 0.471], [4.852, 3.327, 1.948], [7.292, 6.016, 3.003], [1.941, 5.26, 9.118]], "Si": [[3.981, 5.452, 4.049], [7.215, 0.751, 5.875], [6.232, 2.051, 0.945], [6.144, 3.068, 7.634], [5.592, 3.174, 3.472], [8.696, 1.123, 3.111], [3.345, 2.304, 1.579], [4.249, 1.876, 8.174], [9.142, 8.43, 2.428], [1.451, 4.163, 2.951], [7.319, 5.052, 9.248], [2.774, 7.576, 5.698], [3.392, 2.808, 5.342], [6.616, 7.813, 7.391], [7.229, 7.256, 4.411], [8.409, 5.794, 6.785], [8.89, 2.918, 7.582], [4.343, 0.08, 6.731]]}}, "structure_relaxed_by_dft": {"cubic_cell_side_angstrom": 9.431, "positions_angstrom": {"B": [[1.488, 0.254, 4.248], [4.525, 6.285, 6.657], [3.07, 3.725, 7.071], [6.94, 4.922, 3.929], [2.088, 9.151, 0.392], [0.371, 6.318, 4.254], [0.532, 8.233, 5.031], [1.305, 7.919, 1.28], [4.507, 9.313, 0.522], [1.494, 3.089, 4.56], [1.003, 4.347, 5.687], [4.637, 7.911, 3.272], [0.914, 7.641, 7.527], [4.119, 0.925, 4.882], [1.611, 1.828, 8.772], [5.727, 1.423, 4.358], [5.586, 9.343, 5.012], [7.647, 1.403, 8.016], [3.576, 7.639, 8.443], [3.629, 5.309, 9.041], [6.067, 6.378, 2.122], [8.165, 0.02, 9.228], [5.279, 4.171, 0.865], [3.625, 6.733, 1.558], [8.328, 2.186, 5.086], [6.69, 1.304, 2.834], [0.528, 1.665, 4.554], [1.837, 3.795, 0.037], [7.747, 2.683, 2.452], [0.156, 8.792, 6.732], [4.314, 4.877, 7.512], [2.797, 0.11, 5.486], [0.483, 5.983, 9.425], [8.051, 9.235, 7.321], [8.62, 5.647, 2.169], [1.726, 5.71, 7.689], [7.561, 3.466, 3.977], [6.669, 2.63, 5.275], [5.608, 6.456, 0.108], [1.064, 0.315, 5.745], [0.371, 2.677, 5.84]], "H": [[9.322, 0.208, 0.064], [7.865, 3.316, 1.465], [3.267, 1.637, 2.877], [1.308, 0.994, 7.986], [7.898, 7.982, 1.798], [0.629, 7.181, 0.441], [9.382, 2.769, 0.398], [1.837, 0.01, 3.151], [5.533, 8.832, 0.117], [6.506, 0.367, 2.103], [4.878, 0.338, 2.533], [1.144, 1.295, 1.364], [0.976, 2.09, 6.731], [6.138, 3.568, 5.886], [6.146, 5.317, 4.731], [5.555, 4.671, 7.434], [2.202, 7.099, 2.948], [8.594, 4.733, 4.849], [7.813, 8.342, 0.049], [2.55, 5.348, 3.516], [4.026, 4.442, 0.457], [3.392, 9.221, 2.342], [3.628, 8.071, 3.86], [6.226, 7.475, 1.59]], "N": [[6.029, 5.395, 1.044], [1.519, 7.094, 4.722], [4.619, 6.441, 2.691], [9.327, 5.319, 5.369], [4.335, 3.897, 4.359], [4.043, 6.465, 5.369], [8.752, 5.39, 0.741], [6.273, 3.526, 9.312], [6.662, 6.573, 8.62], [0.231, 6.341, 7.932], [2.367, 7.143, 7.481], [0.557, 2.972, 9.023], [4.128, 6.663, 0.144], [1.954, 1.161, 0.751], [7.264, 1.166, 9.396], [4.763, 7.745, 7.336], [2.367, 7.124, 1.937], [0.353, 5.51, 2.962], [5.837, 8.158, 4.14], [4.359, 9.001, 2.111], [8.876, 7.689, 4.091], [2.156, 3.576, 1.513], [1.89, 4.639, 6.719], [2.786, 2.801, 8.405], [3.297, 8.897, 9.11], [7.901, 4.393, 7.617], [7.22, 6.761, 6.082], [4.59, 1.412, 0.448], [4.911, 3.246, 1.911], [7.293, 6.017, 2.986], [1.993, 5.24, 9.111]], "Si": [[3.955, 5.47, 4.039], [6.99, 0.86, 6.075], [6.23, 2.061, 0.946], [6.065, 3.11, 7.592], [5.592, 3.162, 3.484], [8.701, 1.159, 3.086], [3.338, 2.247, 1.556], [4.259, 1.823, 8.153], [9.138, 8.437, 2.424], [1.442, 4.169, 2.937], [7.331, 5.044, 9.236], [2.767, 7.542, 5.705], [3.333, 2.778, 5.249], [6.621, 7.767, 7.387], [7.231, 7.258, 4.41], [8.453, 5.81, 6.779], [8.883, 2.919, 7.585], [4.381, 9.42, 6.729]]}}, "run_times": ["melt and quenches on learned NEPs in LAMMPS, and an anneal on PET-MAD-S 1.6, 6 runs (114 to 119 atoms): 7,794 to 8,301 s each on 4 vCPUs (AMD EPYC).", "r²SCAN+rVV10 relaxation in VASP, 6 runs (114 to 119 atoms): 388 to 730 s each on 16 vCPUs (AMD EPYC).", "r²SCAN response to a field in VASP, 4 runs (117 to 119 atoms): 384 to 1,003 s each on 16 vCPUs (AMD EPYC, Intel Xeon).", "r²SCAN+rVV10 force constants in VASP, 4 runs (117 to 119 atoms): 453 to 868 s each on 16 vCPUs (AMD EPYC, Intel Xeon).", "r²SCAN+rVV10 elastic constants in VASP, 6 runs (114 to 119 atoms): 597 to 1,125 s each on 16 vCPUs (AMD EPYC, Intel Xeon).", "HSE06 levels in VASP, 4 runs (117 to 119 atoms): 66 to 120 s each on 16 vCPUs (AMD EPYC, Intel Xeon).", "r²SCAN optical spectrum in VASP, 4 runs (117 to 119 atoms): 186 to 305 s each on 16 vCPUs (AMD EPYC, Intel Xeon)."]}